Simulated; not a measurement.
{"series": "Ag adatoms on Au(111), under strain", "what_changes": "the biaxial strain", "about": "These values are gathered from the members' own records, and the series may have further members that aren't given here. A pair of members is compared in the methods that have both. The methods disagree on it if two put it in opposite orders, each by more than any stated margin, and it's otherwise too close to tell if one is within that margin. Signs are counted likewise. A percentage is null where the mean size is within the margin. Agreement between methods doesn't show that they're right.", "quantities": [{"quantity": "barrier for hopping, in the easiest direction, in eV", "methods_and_checks": [{"for": ["3% of biaxial compression", "1.5% of biaxial compression", "1.5% of biaxial tension", "3% of biaxial tension"], "about": "Plane-wave PAW in the DFT code. Sites and paths were searched on a learned potential that was corrected to each member's first method, and were converged in every semilocal one, while any hybrid's values are single points. A barrier for hopping is the highest saddle on the lowest route that was found from the adatom's lowest site to a copy of it, less that site's energy. On flat faces, mostly of metals, r²SCAN+rVV10's barriers have a median error of 26% against 87 measurements, which misses our mark of 20%. No strained, capped, alloyed or partly covered metal was among them."}, {"for": ["no strain"], "about": "Plane-wave PAW in the DFT code. Sites and paths were searched on a learned potential that was corrected to each member's first method, and were converged in every semilocal one, while any hybrid's values are single points. A barrier for hopping is the highest saddle on the lowest route that was found from the adatom's lowest site to a copy of it, less that site's energy. On flat faces, mostly of metals, r²SCAN+rVV10's barriers have a median error of 26% against 87 measurements, which misses our mark of 20%."}], "members": [{"member": "3% of biaxial compression", "r²SCAN+rVV10": 0.038, "PBEsol": 0.061, "RPBE": 0.034}, {"member": "1.5% of biaxial compression", "r²SCAN+rVV10": 0.072, "PBEsol": 0.085, "RPBE": 0.064}, {"member": "no strain", "r²SCAN+rVV10": 0.087, "PBEsol": 0.1, "RPBE": 0.074}, {"member": "1.5% of biaxial tension", "r²SCAN+rVV10": 0.092, "PBEsol": 0.105, "RPBE": 0.079}, {"member": "3% of biaxial tension", "r²SCAN+rVV10": 0.099, "PBEsol": 0.11, "RPBE": 0.078}], "agreement": {"margin": 0.02, "all methods": {"on_each_member's_sign": {"agree": 5, "disagree": 0}, "on_each_pair's_order": {"agree": 4, "disagree": 0, "too_close_to_tell": 6}}, "PBEsol against r²SCAN+rVV10": {"on_each_member's_sign": {"agree": 5, "disagree": 0}, "on_each_pair's_order": {"agree": 5, "disagree": 0, "too_close_to_tell": 5}, "mean_difference": 0.0146, "mean_absolute_difference_as_percent_of_the_mean_size": 18.8, "mean_absolute_difference_in_changes_between_members_as_percent_of_their_mean_size": 16.9}, "RPBE against r²SCAN+rVV10": {"on_each_member's_sign": {"agree": 5, "disagree": 0}, "on_each_pair's_order": {"agree": 4, "disagree": 0, "too_close_to_tell": 6}, "mean_difference": -0.0118, "mean_absolute_difference_as_percent_of_the_mean_size": 15.2, "mean_absolute_difference_in_changes_between_members_as_percent_of_their_mean_size": 27.5}}}, {"quantity": "adsorption energy, in eV", "methods_and_checks": ["Plane-wave PAW in the DFT code. Sites and paths were searched on a learned potential that was corrected to each member's first method, and were converged in every semilocal one, while any hybrid's values are single points. An adsorption energy is from the clean slab and the free atom, and is negative where the atom binds. Against 26 measured adsorption energies of metal atoms, nearly all on metals, r²SCAN+rVV10's median error is 26% (0.53 eV; always guessing the measured median gives 15%), and it binds too strongly in 21. That misses our mark of 10%."], "members": [{"member": "3% of biaxial compression", "r²SCAN+rVV10": -2.527, "PBEsol": -2.362, "RPBE": -1.638}, {"member": "1.5% of biaxial compression", "r²SCAN+rVV10": -2.457, "PBEsol": -2.353, "RPBE": -1.566}, {"member": "no strain", "r²SCAN+rVV10": -2.534, "PBEsol": -2.466, "RPBE": -1.633}, {"member": "1.5% of biaxial tension", "r²SCAN+rVV10": -2.616, "PBEsol": -2.514, "RPBE": -1.691}, {"member": "3% of biaxial tension", "r²SCAN+rVV10": -2.654, "PBEsol": -2.538, "RPBE": -1.719}], "agreement": {"margin": 0.02, "all methods": {"on_each_member's_sign": {"agree": 5, "disagree": 0}, "on_each_pair's_order": {"agree": 8, "disagree": 0, "too_close_to_tell": 2}}, "PBEsol against r²SCAN+rVV10": {"on_each_member's_sign": {"agree": 5, "disagree": 0}, "on_each_pair's_order": {"agree": 8, "disagree": 0, "too_close_to_tell": 2}, "mean_difference": 0.111, "mean_absolute_difference_as_percent_of_the_mean_size": 4.3, "mean_absolute_difference_in_changes_between_members_as_percent_of_their_mean_size": 43.1}, "RPBE against r²SCAN+rVV10": {"on_each_member's_sign": {"agree": 5, "disagree": 0}, "on_each_pair's_order": {"agree": 9, "disagree": 0, "too_close_to_tell": 1}, "mean_difference": 0.908, "mean_absolute_difference_as_percent_of_the_mean_size": 35.5, "mean_absolute_difference_in_changes_between_members_as_percent_of_their_mean_size": 26.1}}}]}